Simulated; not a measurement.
{"formula": "NaLiFeI5", "space_group": "C2/c", "property": "relaxed structure and formation energy", "method": {"name": "r²SCAN+U+rVV10 (U = 2.5 eV on Fe)", "program": "our DFT code", "known_error": "On oxides and halides with a U in our tests, it missed measured formation enthalpies by 0.03 eV per atom and volumes by 2% on average. Its competing phases and elements may have used any of our builds. Put on one zero, their energies agreed within 0.13 meV per atom in nine of ten, but about one magnetic run in fifty ended in another state."}, "notes": ["A learned potential took the relaxation's first steps, and DFT finished it. No distortion of lower symmetry was looked for, except any that an order of spins or orbitals brings, so the crystal may be unstable against one.", "The values with spin–orbit coupling rest on a further run, with no atom moved and the spins started along c. All the others leave it out. In our tests on six compounds, our DFT code and VASP differed by 0.01 eV per atom on average in the coupling's effect on the formation energy.", "The hull is built from a list of measured and predicted phases of these elements, in the same method. Most of those were relaxed by a learned potential and then loosely by DFT, which in a few left the potential's cell as it was.", "The energies of the metals with a U, and of O₂, F₂ and Cl₂, each have a shift that is fitted to measured formation enthalpies.", "A label such as I1 counts that element's sites, in the structure's order.", "The formation energy is relative to bcc Na, bcc Li, Fe's fitted energy and solid I₂.", "Our list of phases has no other structure of this formula, so none was compared.", "Its gap is called direct or indirect in the zone of the magnetic cell, which is twice as large as the crystal's primitive cell and folds its bands.", "In our tests on five chlorides and bromides, the gap in r²SCAN with a U was up to 1.5 eV too narrow.", "r²SCAN+U+rVV10 can choose the wrong magnetic order, or give one to a crystal that really has none."], "values": {"formation_energy_eV_per_atom": -0.775, "energy_above_hull_meV_per_atom": 96, "band_gap_eV": 1.04, "gap_is_direct": false, "least_direct_gap_eV": 1.1, "density_g_per_cm3": 4.07, "volume_Å3_per_atom": 36.76, "magnetic_order": "antiferromagnetic", "kind_of_order_is_decided_in_this_method": true, "net_moment_μB_per_formula_unit": 0.0, "formation_energy_with_spin_orbit_eV_per_atom": -0.764, "band_gap_with_spin_orbit_eV": 0.95, "dimensions_of_bonding": 3, "is_polar": false, "nearest_neighbours_Å": {"Fe–I": 2.55, "Li–I": 2.73, "Na–I": 3.07}, "neighbours": {"Na": "7 I at 3.07 to 3.86 Å [2 more I at 4.35 Å]", "Li": "6 I (2 at 2.73, 2 at 3.10 and 2 at 3.22 Å, the nearest two 180° apart) [LiI₆ octahedron, uneven bonds, angles 79 to 101°]", "Fe": "4 I (2 at 2.55 and 2 at 2.57 Å) [FeI₄ tetrahedron]", "I1": "2 Li at 2.73 Å (135° apart) and 1 Na at 3.07 Å", "I2": "1 Fe at 2.55 Å, 1 Li at 3.10 Å and 2 Na at 3.52 and 3.86 Å", "I3": "1 Fe at 2.57 Å, 1 Li at 3.22 Å and 1 Na at 3.33 Å"}, "lowest_mixture_of_other_formulas": [{"formula": "FeI2", "space_group": "C2/m", "share_of_atoms": 0.375, "formation_energy_eV_per_atom": -0.431, "structure_is_from": "the Materials Project"}, {"formula": "LiI", "space_group": "Fm-3m", "share_of_atoms": 0.25, "formation_energy_eV_per_atom": -1.365, "structure_is_from": "the Materials Project"}, {"formula": "NaI", "space_group": "Fm-3m", "share_of_atoms": 0.25, "formation_energy_eV_per_atom": -1.472, "structure_is_from": "the Materials Project"}, {"formula": "I2", "share_of_atoms": 0.125}], "energy_above_that_mixture_meV_per_atom": 96}, "structure": {"cell": {"a": 10.221, "b": 12.325, "c": 10.092, "beta": 112.29}, "sites": [["Na", "4e", 0, 0.3336, 0.25], ["Li", "4a", 0, 0, 0], ["Fe", "4e", 0, 0.6644, 0.25], ["I", "4e", 0, 0.0848, 0.25], ["I", "8f", 0.1351, 0.2192, 0.6352], ["I", "8f", 0.1736, 0.4561, 0.9463]], "relaxed_in": "r²SCAN+U+rVV10 (U = 2.5 eV on Fe)", "before_relaxation": {"source": "a calculated one from the Alexandria database", "space_group": "C2/c", "cell": {"a": 10.754, "b": 12.431, "c": 10.307, "beta": 112.41}, "sites": [["Na", "4e", 0, 0.3307, 0.25], ["Li", "4a", 0, 0, 0], ["Fe", "4e", 0, 0.657, 0.25], ["I", "4e", 0, 0.0837, 0.25], ["I", "8f", 0.1197, 0.2258, 0.63], ["I", "8f", 0.1716, 0.4637, 0.9345]]}}, "notes_on_the_results": {"notes": ["Through its 7 I, Na shares edges with 2 Na, 4 Li and 1 Fe, and corners with 4 Fe. Through its 6 I, Li shares edges with 4 Na, and corners with 2 Li (Li–I–Li 135°) and 4 Fe. Through its 4 I, Fe shares an edge with 1 Na, and corners with 4 Na and 4 Li.", "Occupations of the d shells' natural orbitals, out of 1 for each spin, with U = 2.5 eV on Fe: Fe, majority 1.00 × 5 and minority 0.36, 0.32, 0.29, 0.11, 0.10."]}, "run_times": {"relaxation_and_ground_state": ["The learned potential PET-OMat, first guess at the structure, which DFT may not use (16 atoms): 7 s on 4 vCPUs (Intel Xeon).", "Our DFT code, r²SCAN+U+rVV10 single point, 16 runs (spin-polarised): from 6 s (16 atoms, 24 k-points, light settings) to 16 s (32 atoms, 18 k-points, light settings) on 16 vCPUs, summing to 3.0 min.", "Our DFT code, r²SCAN+U+rVV10 single point (16 atoms, 3×3×3 k-mesh, light settings): 10 s on 4 vCPUs (AMD EPYC).", "Our DFT code, r²SCAN+U+rVV10 relaxation, 5 runs (spin-polarised): from 20 s (16 atoms, 32 k-points, 3 steps) to 86 s (32 atoms, 48 k-points, 4 steps) on 16 vCPUs, summing to 3.4 min.", "Our DFT code, r²SCAN+U+rVV10 single point with band energies, 3 runs (32 atoms, spin-polarised): from 23 s (6 k-points, bands at 10 k-points) to 91 s (48 k-points, bands at 37 k-points) on 16 vCPUs, summing to 2.9 min.", "Our DFT code, r²SCAN+U+rVV10+SOC single point with band energies (32 atoms, 6 k-points, bands at 10 k-points): 93 s on 16 vCPUs (AMD EPYC).", "Together these used 2.9 vCPU-hours."]}}